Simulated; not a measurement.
{"formula": "C10Cl8", "space_group": "P2_1/c", "property": "point defect", "of": {"defect": "O on Cl's site", "site": ["Cl", "4e", 0.2454, 0.5694, 0.2563]}, "method": {"name": "r²SCAN+rVV10 supercell at one k-point, searched from several starting structures in PBEsol, corrected for its size, and set against HSE06's band edges", "program": "VASP 6.6.1, with our DFT code for the band edges and the permittivity, and pydefect 0.10.1 for the correction", "known_error": "Twenty-four acceptors' levels were 0.26 eV from measured ones on average, and mostly too deep; formation energies were 0.5 eV off for Schottky and Frenkel pairs, nearly all in halides, and a like calculation of neutral oxygen vacancies was 0.8 eV off."}, "notes": ["The remaining notes are on the crystal's structure and ground state.", "In a crystal of molecules, the gap in r²SCAN+rVV10 was typically 35 to 45% narrower than by G₀W₀ in our tests."], "caution": "Some of these results are doubtful; see the notes after them.", "structure": {"cell": {"a": 9.655, "b": 7.086, "c": 19.317, "beta": 111.02}, "sites": [["C", "4e", 0.0334, 0.1245, 0.2373], ["C", "4e", 0.0578, 0.1752, 0.1162], ["C", "4e", 0.0946, 0.6797, 0.4181], ["C", "4e", 0.1075, 0.1294, 0.316], ["C", "4e", 0.1248, 0.1243, 0.1924], ["C", "4e", 0.1238, 0.6185, 0.3006], ["C", "4e", 0.1855, 0.6376, 0.3769], ["C", "4e", 0.2596, 0.1053, 0.3477], ["C", "4e", 0.277, 0.0723, 0.2267], ["C", "4e", 0.3433, 0.0636, 0.3029], ["Cl", "4e", 0.0176, 0.1822, 0.3759], ["Cl", "4e", 0.1608, 0.2435, 0.5662], ["Cl", "4e", 0.1757, 0.7356, 0.5099], ["Cl", "4e", 0.2454, 0.5694, 0.2563], ["Cl", "4e", 0.3487, 0.1178, 0.4417], ["Cl", "4e", 0.3726, 0.6151, 0.4226], ["Cl", "4e", 0.3777, -0.0074, 0.1754], ["Cl", "4e", 0.4748, 0.4986, 0.156]], "relaxed_in": "r²SCAN+rVV10", "starting_structure": "a measured one from the Crystallography Open Database"}, "values": {"host_band_gap_eV": 2.91, "stable_charges": [0, -1], "transition_levels": [{"charges": "0/-1", "above_valence_band_eV": 1.86, "below_conduction_band_eV": 1.05}], "formation_energy_with_fermi_level_at_valence_band_top_eV": {"+1": 1.72, "0": 1.11, "-1": 2.97}, "formation_energy_with_fermi_level_in_mid_gap_eV": 1.11, "growth_for_these_energies": {"chemical_potentials_from_elements_at_0_K_eV": {"O": -2.08, "Cl": -0.4}, "in_equilibrium_with": ["the phases into which the crystal would decompose, in its place", "elemental C", "solid C₂Cl₆ from the Materials Project", "solid CO₂ from the Materials Project"]}, "unpaired_electrons": {"0": 1, "-1": 0}, "capture_of_a_carrier": {"charge_before": -1, "captures": "hole", "zero_phonon_line_eV": 1.86, "relaxation_energy_eV": 0.13, "mean_phonon_energy_meV": 111, "huang_rhys_factor": null, "classical_barrier_to_nonradiative_capture_eV": 5.63, "emission_peak_if_radiative_eV": 1.73, "emission_width_at_300_K_eV": 0.29}}, "ground_state": {"method": "r²SCAN+rVV10", "program": "our DFT code", "energy_above_hull_meV_per_atom": 128, "magnetic_order": "none"}, "notes_on_the_results": {"notes": ["Charges from +1 to −1 were calculated, in a supercell of 144 atoms whose images lie 12.0 Å apart. There, at one mean-value k-point, away from Γ, VASP relaxed eleven defect structures with PBEsol, and then, with r²SCAN+rVV10, the best at each charge that the defect held. A relaxation stops, often at its first step in the second functional, once it is predicted to gain under 4 meV more in the first or 8 meV in the second, and that gain is counted. One that runs out of steps may have up to 50 meV left. The size correction (after Kumagai and Oba) uses a static permittivity of 2.4 to 4.3 by axis. Of three sites it is on the one that is lowest at a charge of −1, by 0.01 and 0.09 eV in PBEsol. Its other charges were started only there, and on another site its levels may differ. Of the eight sites that Cl has, only three were calculated.", "Aligned by the mean electrostatic potential, HSE06's valence-band top lies 0.35 eV below r²SCAN+rVV10's, and its conduction-band bottom 0.29 eV above r²SCAN+rVV10's, whose gap is 2.28 eV with the supercell's settings. Unless it is said below, a deep level stays put while those edges move, so its depth changes by that edge's shift.", "At a charge of −1, it has 1 C at 1.26 Å, where Cl had 1 C at 1.72 Å, and lies 0.4 Å off the site. At a charge of 0, with one unpaired electron and 53% of the atoms' spin on two C and one O, it has 1 C at 1.24 Å, where Cl had 1 C at 1.72 Å, and lies 0.6 Å off the site.", "By these energies the crystal can't form from Cl₂ at 1000 K and 1 bar (−1.20 eV for Cl), so, of the growths that its competing phases allow, the one that needs the least of that gas is taken, whether or not it is the best. These energies put the crystal 128 meV per atom above its competing phases of other formulas, so it is taken as level with them, which narrows the chemical potentials' range or fixes them.", "At a charge of −1 the defect can capture a hole from the valence-band top, which frees 1.86 eV. The atoms then move, by 3.0 amu^½ Å in mass-weighted distance, and give 0.13 eV to phonons, so the emission peaks at 1.73 eV. By the forces that set off that motion, the phonons' mean energy is 111 meV, and so the Huang–Rhys factor is 1.2. That makes the band 0.29 eV wide at half its height in the cold, and 0.29 eV at 300 K. The two states' parabolas cross 5.6 eV up, which is the classical barrier to capture without light. Any error in HSE06's gap passes into these energies. Stiff modes rule the phonons' mean energy, and far softer ones the atoms' motion, so that Huang–Rhys factor can't be trusted. In our tests in GaN, this method's emission peaks were 0.15 to 0.9 eV too low.", "No growth is in equilibrium with so unstable a crystal. Its own atoms' chemical potentials are on average 0.13 eV higher than those that are used, and one element's may be many times that, which would shift the formation energies, but not the levels.", "At a charge of +1, where it isn't stable, the last carriers may be the band's own, which only so small a cell holds near the defect. Only the nearest neighbours are listed, so longer bonds may be left out. HSE06 often makes so wide a gap too narrow, by a few tenths of an eV or, in the widest, by over 2 eV, so levels may lie further from one edge or both than is given, and one just inside the true gap may be missed. The edges' error also passes into the formation energies of charged states, and of those with a shallow or localised carrier."]}, "run_times": {"this_property": ["Our DFT code, r²SCAN single point, 2 runs (72 atoms): 8 s (8 k-points) and 27 s (36 k-points) on 16 vCPUs (Intel Xeon).", "Our DFT code, r²SCAN single point with band energies, 4 runs (72 atoms): from 30 s (18 k-points, bands at 4 k-points) to 74 s (8 k-points, bands at 38 k-points) on 16 vCPUs, summing to 3.6 min.", "Our DFT code, HSE06 single point with band energies (72 atoms, 4 k-points, bands at 3 k-points): 4.3 min on 32 vCPUs (Intel Xeon).", "Our DFT code, r²SCAN DFPT Γ-point phonons, permittivity and Born charges with their ground state (72 atoms, 12 k-points, further k-points of its own for the field's response): 8.0 min on 16 vCPUs (Intel Xeon).", "pydefect, finite-size charge corrections, 11 runs: 2 to 4 s each on 4 vCPUs (AMD EPYC), summing to 31 s.", "Its runs, timed or not, include those on the perfect crystal, and any on an element, but not those behind its hull of competing phases."]}}